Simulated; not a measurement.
{"formula": "HfP2", "space_group": "Pnma", "property": "vacancy", "of": {"defect": "P vacancy", "site": ["P", "4c", 0.1088, 0.25, 0.4607], "charge": 0}, "method": {"name": "r²SCAN supercell, relaxed in a fixed cell", "program": "dft", "known_error": "In 25 pure metals the vacancy's energy was 0.3 eV from the measured one on average and up to 1.1 eV off; no alloy or metallic compound was checked, and of magnetic compounds only two oxides, whose O vacancies were 0.3 and 0.9 eV too high."}, "notes": ["It is in a supercell of 48 atoms that repeats every 9.5 Å.", "Its cell was run without spin, so no moment was looked for.", "In the compound the chemical potential of P is at most its element's, and wherever it is lower, the vacancy costs less by as much.", "An element's sites are numbered in the order in which the structure lists them.", "The values leave out spin–orbit coupling.", "The remaining notes are on the crystal's structure and ground state.", "A real form can lie above another if it is made at high pressure or temperature. DFT can also misrank two forms, as r²SCAN puts rutile above anatase, and hcp Co above bcc."], "caution": "The crystal's structure or ground state is in some doubt; see the notes after the results.", "values": {"formation_energy_with_its_atom_put_in_its_element_eV": 0.96, "the_same_with_no_atom_moved_eV": 1.26, "element_as": "black P (space group Cmce; measured enthalpies usually start from red P or else from white P, which lies higher)", "change_of_net_moment_muB": null}, "structure": {"cell": {"a": 6.474, "b": 3.506, "c": 8.672}, "sites": [["Hf", "4c", 0.2207, 0.25, 0.1634], ["P", "4c", 0.0932, 0.25, 0.8558], ["P", "4c", 0.1088, 0.25, 0.4607]], "relaxed_in": "r²SCAN", "starting_structure": "a calculated one from the Materials Project"}, "ground_state": {"method": "r²SCAN", "program": "dft", "energy_above_hull_meV_per_atom": 6, "magnetic_order": "none"}, "notes_on_the_results": {"notes": ["Of the sites that DFT relaxed, the cheapest is P2.", "Relaxing moves the nearest atoms: 4 P by 0.08 Å inwards on average; 4 Hf by 0.01 Å outwards on average.", "A learned potential (PET-OMat) gave DFT its first guess, and found no other low minimum by pushing the atoms around this vacancy. A further site was relaxed only with that potential, which puts P1 higher, though it can misrank them.", "The remaining notes are on the crystal's structure and ground state.", "The crystal lies 6 meV per atom above another structure of this formula, one from Alexandria in space group I4/mcm."]}, "run_times": {"this_property": ["The learned potential PET-OMat, relaxations of a supercell with a vacancy (47 atoms, 2 defect positions): 33 s on 16 vCPUs (AMD EPYC).", "r²SCAN relaxation in a fixed cell, 2 runs (3×3×3 k-mesh): 27 s (48 atoms, 4 steps) and 31 s (47 atoms, 5 steps) on 16 vCPUs (AMD EPYC).", "r²SCAN single point, 3 runs: from 13 s (12 atoms, 864 k-points) to 2.2 min (47 atoms, 6×6×6 k-mesh) on 16 vCPUs (AMD EPYC), summing to 2.9 min.", "r²SCAN single point (12 atoms, 108 k-points): 12 s on 4 vCPUs (AMD EPYC).", "Together these used 71 vCPU-minutes.", "Its runs, timed or not, include those on the perfect crystal, but not any shared ones behind its element's energy."]}}